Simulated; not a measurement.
{"formula": "Ni0.625Mg0.375WO4", "space_group": "P2/c", "property": "random alloy", "of": {"alloy": "Ni1-xMgxWO4", "x": 0.375}, "method": {"name": "r²SCAN+U (U = 2.4 eV on Ni and 3 eV on W) on a special quasirandom cell of 96 atoms, at 0 K and without the entropy of mixing; the gap is HSE06's without spin–orbit coupling, from that cell's highest filled level to its lowest empty one", "program": "The DFT code, and icet 4.0 for the arrangement", "known_error": "In our tests on 44 magnetic insulators of 3d metals, HSE06 missed the measured gap, mostly an edge of absorption, by 0.7 eV on average, and was usually too wide."}, "notes": ["The gap is that of one small arrangement, whose outermost levels may lie on a few atoms, so it can differ in a larger cell.", "In our tests two codes' mixing energies differed by up to 1.3 meV per atom, which here would be 0.03 eV in the interaction parameter.", "r²SCAN+U can choose the wrong magnetic order for an end member, or give one to a crystal that really has none.", "The distances are means over each shared site's 6 nearest atoms.", "The formation energy is relative to hcp Mg, Ni's fitted energy, W's fitted energy and O₂'s fitted energy."], "structure": {"cell": {"a": 4.639, "b": 5.674, "c": 4.921, "beta": 90.17}, "sites": [[{"Ni": 0.625, "Mg": 0.375}, "2e", 0, 0.1622, 0.25], ["W", "2f", 0.5, 0.6808, 0.25], ["O", "4g", 0.2422, 0.1228, 0.5978], ["O", "4g", 0.2823, 0.392, 0.0667]], "relaxed_in": "r²SCAN+U", "starting_structure": "one between the relaxed NiWO4 and MgWO4, both begun in the structure of NiWO4, which is a measured one from the Crystallography Open Database"}, "values": {"band_gap_eV": 4.23, "mixing_energy_meV_per_atom": 0.6, "interaction_parameter_eV_per_shared_site": 0.014, "formation_energy_eV_per_atom": -2.188, "net_spin_moment_μB_per_atom": 0.0, "mean_sizes_of_spin_moments_in_atomic_spheres_μB": {"Ni": 1.71}, "density_g_per_cm3": 7.53, "volume_Å3_per_atom": 10.8, "volume_above_vegards_law_percent": -0.1, "mean_nearest_neighbour_distances_Å": {"Ni–O": 2.07, "Mg–O": 2.08}}, "ground_state": {"method": "r²SCAN+U", "program": "dft", "energy_above_hull_meV_per_atom": 1}, "notes_on_the_results": {"notes": ["The cell's spins were started in the antiferromagnetic order that was found for NiWO4. No other start was tried, so a lower state may exist, and a real alloy's spins may be disordered. The mixing energy is taken from each end member's own lowest state, which for MgWO4 has no moments.", "The search for the arrangement kept half of the Mg atoms on the sites of each direction of spin, as a random alloy has them on average. The cell is partly ordered, since its pairs' correlations miss a random alloy's by up to 0.56, so its mixing energy may differ from a random alloy's.", "The structure is the supercell's average, in NiWO4's symmetry, and the atoms lie up to 0.04 Å from its sites. A learned potential took the relaxation's first steps, and DFT finished it."]}, "run_times": {"this_property": ["r²SCAN+U single point, 15 runs: from 8 s (12 atoms, 72 k-points, light settings) to 84 s (24 atoms, 150 k-points, spin-polarised) on 4 vCPUs, summing to 5.2 min.", "r²SCAN+U single point, 7 runs (spin-polarised): from 7 s (24 atoms, 36 k-points, light settings) to 7.2 min (96 atoms, 4×4×4 k-mesh) on 16 vCPUs, summing to 8.1 min.", "r²SCAN+U relaxation (12 atoms, 72 k-points, spin-polarised, 7 steps): 41 s on 4 vCPUs (Intel Xeon Platinum 8488C).", "r²SCAN+U relaxation (96 atoms, 12 k-points, spin-polarised, 6 steps): 3.2 min on 16 vCPUs (Intel Xeon).", "r²SCAN+U single point with band energies, 3 runs (24 atoms, spin-polarised): from 61 s (150 k-points, bands at 26 k-points) to 69 s (24 k-points, bands at 15 k-points) on 4 vCPUs, summing to 3.3 min.", "r²SCAN+U single point with band energies, 2 runs (96 atoms, 4×4×4 k-mesh, spin-polarised): 12 min (bands at 37 k-points) and 28 min (bands at 36 k-points) on 16 vCPUs (Intel Xeon).", "r²SCAN+U+SOC single point with band energies (24 atoms, 24 k-points, bands at 15 k-points): 99 s on 16 vCPUs (AMD EPYC).", "The learned potential PET-MAD, first guess at the structure, which DFT may not use (12 atoms): 8 s on 4 vCPUs (AMD EPYC).", "r²SCAN+U single point, 2 runs (12 atoms): 19 s (300 k-points) and 22 s (72 k-points, spin-polarised) on 4 vCPUs (Intel Xeon).", "r²SCAN+U relaxation (12 atoms, 72 k-points, 6 steps): 19 s on 4 vCPUs (Intel Xeon).", "r²SCAN+U single point with band energies (12 atoms, 300 k-points, bands at 163 k-points): 8 s on 16 vCPUs (Intel Xeon).", "r²SCAN+U single point with band energies, 2 runs (12 atoms, 300 k-points): 22 s (bands at 30 k-points) and 23 s (bands at 20 k-points) on 4 vCPUs (Intel Xeon).", "The learned potential PET-OMat, relaxations of the shaken end members, with the choice of their supercell (96 atoms): 32 s on 4 vCPUs (AMD EPYC).", "icet and the learned potential PET-OMat, search for a special quasirandom structure, and its relaxation to start DFT from, 2 runs (96 atoms): 28 to 39 s each on 4 vCPUs (AMD EPYC).", "HSE06 single point with band energies (96 atoms, 8 k-points, bands at 3 k-points, spin-polarised): 10 min on 32 vCPUs (Intel Xeon).", "Together these used 21 vCPU-hours.", "Of these, the runs added for a random alloy's supercell (methods run: r²SCAN+U, a learned potential, HSE06) used 20 vCPU-hours.", "A calculation may also rest on runs that weren't added for it.", "Its runs, timed or not, include those on its pure end members."]}}